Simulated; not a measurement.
{"formula": "Ba5Tm8Zn4O21", "space_group": "I4/m", "property": "effective masses", "method": {"name": "r²SCAN without spin–orbit coupling or phonons, as the bare bands' conductivity masses, averaged over each edge's carriers at 300 K", "program": "Our DFT code and BoltzTraP2 26.3.1", "known_error": "We have no test with 4f electrons in the core, and in our tests against HSE06 with spin–orbit coupling, r²SCAN's mean masses were 8% off for the electrons of 12 semiconductors and 13% off for the holes of nine, which were mostly too light."}, "notes": ["A carrier's mass is the harmonic mean over directions.", "The distance to the next band is the least at one k-point, among the states within 0.1 eV of the edge.", "Real 4f levels, which are left out, can lie within the gap, and then take the place of a band edge.", "Coordinates of k are in the reciprocal axes of the conventional cell.", "The remaining notes are on the crystal's structure and ground state.", "Tm is calculated as trivalent, with its 4f electrons held in the core, so their moment and levels are left out. Its PAW file is pslibrary's, regenerated with an added f projector that was set by agreement with VASP.", "Tm's empty 4f level may really lie below the conduction band, and narrow the gap.", "The gap in r²SCAN is usually too narrow, unless a real 4f level lies inside it."], "structure": {"cell": {"a": 13.587, "c": 5.64}, "sites": [["Ba", "2a", 0, 0, 0], ["Ba", "8h", 0.1402, 0.4637, 0], ["Tm", "8h", 0.1683, 0.7524, 0], ["Tm", "8h", 0.3579, 0.5881, 0], ["Zn", "8h", 0.0404, 0.2492, 0], ["O", "2b", 0, 0, 0.5], ["O", "8h", 0.0395, 0.6301, 0], ["O", "16i", 0.0486, 0.8228, 0.2508], ["O", "16i", 0.1484, 0.2569, 0.2489]], "relaxed_in": "r²SCAN", "starting_structure": "a measured one from the Crystallography Open Database"}, "values": {"electron_mass_mₑ": 2.3, "electron_masses_by_direction_mₑ": {"in the ab plane": 5.8, "along c": 1.0}, "electron_density_of_states_mass_mₑ": 3.3, "effective_density_of_conduction_states_at_300_K_per_cm3": 1.5e+20, "conduction_bottom_at": "zone-boundary point k = (0.5, 0.5, 0)", "distance_to_the_next_conduction_band_eV": 0.2, "hole_mass_mₑ": 1.5, "hole_masses_by_direction_mₑ": {"in the ab plane": 6.0, "along c": 0.58}, "hole_density_of_states_mass_mₑ": 2.2, "effective_density_of_valence_states_at_300_K_per_cm3": 8e+19, "valence_top_at": "zone-boundary point k = (1, 0, 0)", "distance_to_the_next_valence_band_eV": 0.03}, "ground_state": {"method": "r²SCAN", "program": "our DFT code", "energy_above_hull_meV_per_atom": 0, "magnetic_order_without_4f_moments": "none"}, "run_times": {"this_property": ["Our DFT code, r²SCAN single point with band energies, 5 runs (38 atoms, 24 k-points): from 21 s (bands at 28 k-points) to 93 s (bands at 256 k-points) on 16 vCPUs (AMD EPYC), summing to 5.1 min.", "BoltzTraP2, band interpolation and Boltzmann transport (38 atoms, 7 bands, 376 irreducible k-points): 3 s on 4 vCPUs (Intel Xeon).", "Together these used 82 vCPU-minutes."]}}